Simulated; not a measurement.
{"formula": "C4H5CuN2S3", "space_group": "P2_1/c", "property": "one free layer's structure and bands, and the energy to peel it off the crystal", "method": {"name": "r²SCAN+rVV10, with HSE06 for the gap that is marked so", "program": "dft", "known_error": "In our tests its exfoliation energies lay within the wide scatter of measurements for three crystals and 35% under the one measurement for a fourth, the gaps of 11 monolayers were on average a fifth narrower than tunnelling spectra give on a substrate (which itself narrows them), and the ionisation energies of three dichalcogenides were within 0.15 eV of the usual values on a substrate, so that with the narrow gaps their affinities came out 0.4 to 0.6 eV too large, while wide-gap BN's ionisation energy was 1.5 eV too small. Those tests were all without HSE06."}, "notes": ["Here k is in the reciprocal vectors of the layer's cell.", "The layer's values leave out spin–orbit coupling.", "The shortest contact between the crystal's layers is H–H.", "The layer was relaxed with about 14 Å of vacuum between its images, keeping its symmetry, and wasn't tested for distortions or unstable vibrations. Its cell is converged to about 0.3% by its stress, with any steps made between relaxations in fixed cells.", "The space group and the ground state are the bulk crystal's, as are the sizes of the errors in the later notes, though their warnings about the method hold for the layer too.", "The remaining notes are on the crystal's structure and ground state.", "r²SCAN+rVV10 puts Cu's and Ag's filled d levels too high, so such a compound's gap is typically 0.6 to 1.1 eV too narrow, and can close."], "caution": "Some of these results are doubtful; see the notes after them.", "structure": {"free_layer": {"layer_group_in_its_standard_setting": "p11a", "cell": {"a": 5.778, "b": 6.653, "gamma": 104.69}, "columns": ["element", "x", "y", "height_Å"], "atoms": [["Cu", 0.835, 0.3006, -0.992], ["Cu", 0.835, 0.8006, 0.992], ["C", 0.5958, 0.7936, -4.3], ["C", 0.432, 0.7818, -3.099], ["C", 0.7757, 0.7129, -2.101], ["C", 0.3184, 0.2419, -1.941], ["C", 0.3184, 0.7419, 1.941], ["C", 0.7757, 0.2129, 2.101], ["C", 0.432, 0.2818, 3.099], ["C", 0.5958, 0.2936, 4.3], ["N", 0.5849, 0.7853, -1.936], ["N", 0.5015, 0.2483, -1.407], ["N", 0.5015, 0.7483, 1.407], ["N", 0.5849, 0.2853, 1.936], ["H", 0.5001, 0.7184, -5.176], ["H", 0.6923, 0.9529, -4.535], ["H", 0.2914, 0.6364, -3.097], ["H", 0.3498, 0.9118, -3.061], ["H", 0.5319, 0.8135, -1.001], ["H", 0.5319, 0.3135, 1.001], ["H", 0.3498, 0.4118, 3.061], ["H", 0.2914, 0.1364, 3.097], ["H", 0.6923, 0.4529, 4.535], ["H", 0.5001, 0.2184, 5.176], ["S", 0.8138, 0.6531, -3.773], ["S", 0.067, 0.2296, -2.728], ["S", 0.9609, 0.6749, -0.87], ["S", 0.9609, 0.1749, 0.87], ["S", 0.067, 0.7296, 2.728], ["S", 0.8138, 0.1531, 3.773]], "relaxed_in": "r²SCAN+rVV10"}, "bulk_crystal": {"cell": {"a": 5.797, "b": 19.68, "c": 6.655, "beta": 105.34}, "sites": [["Cu", "4e", 0.1744, 0.2007, 0.2008], ["C", "4e", 0.2256, 0.142, 0.7883], ["C", "4e", 0.31, 0.6519, 0.2388], ["C", "4e", 0.3947, 0.0302, 0.6979], ["C", "4e", 0.4345, 0.59, 0.779], ["N", "4e", 0.4193, 0.1501, 0.722], ["N", "4e", 0.4948, 0.6776, 0.2449], ["H", "4e", 0.2952, 0.5874, 0.6314], ["H", "4e", 0.2964, 0.0208, 0.5363], ["H", "4e", 0.3493, 0.5933, 0.9062], ["H", "4e", 0.4761, 0.1975, 0.6975], ["H", "4e", 0.4837, 0.516, 0.2685], ["S", "4e", 0.0436, 0.2054, 0.8253], ["S", "4e", 0.0569, 0.8867, 0.7271], ["S", "4e", 0.1761, 0.0566, 0.8359]], "relaxed_in": "r²SCAN+rVV10", "starting_structure": "a measured one from the Crystallography Open Database"}}, "values": {"exfoliation_energy_meV_per_Å2": 18.4, "exfoliation_energy_meV_per_atom": 23, "layer_band_gap_eV": 1.96, "layer_gap_is_direct": true, "layer_valence_top_at": "k = (0.5, 0)", "layer_conduction_bottom_at": "k = (0.5, 0)", "layer_band_gap_hse06_eV": 2.94, "layer_ionisation_energy_eV": 3.83, "layer_electron_affinity_eV": 1.87, "layer_magnetic_order": "none", "layer_thickness_between_outermost_nuclei_Å": 10.35, "layer_strain_when_freed_percent": {"least": -0.6, "greatest": 0.6}, "layer_spacing_in_the_crystal_Å": 9.84, "shortest_contact_between_layers_Å": 2.45}, "ground_state": {"method": "r²SCAN+rVV10", "program": "dft", "energy_above_hull_meV_per_atom": 188, "magnetic_order": "none"}, "notes_on_the_results": {"notes": ["Where the edges lie is less sure than the gap, since other valleys may come close.", "In HSE06, by the DFT code, at the same positions and without spin–orbit coupling, the layer's gap is 2.94 eV, direct or nearly so. The crystal's gap in HSE06 is 2.91 eV."]}, "run_times": {"this_property": ["r²SCAN+rVV10 single point, 9 runs: from 12 s (30 atoms, 16 k-points, cell with vacuum) to 20 s (60 atoms, 32 k-points) on 16 vCPUs (AMD EPYC), summing to 2.3 min.", "r²SCAN+rVV10 relaxation in a fixed cell, 6 runs: from 13 s (30 atoms, 16 k-points, cell with vacuum, 7 steps) to 46 s (60 atoms, 32 k-points, 8 steps) on 16 vCPUs (AMD EPYC), summing to 2.3 min.", "r²SCAN+rVV10 single point with band energies, 2 runs (30 atoms, 16 k-points, cell with vacuum): 29 s (bands at 10 k-points) and 47 s (bands at 67 k-points) on 16 vCPUs (AMD EPYC).", "HSE06 single point with band energies, 2 runs (bands at 1 k-point): 21 s (30 atoms, 10 k-points, cell with vacuum) and 29 s (60 atoms, 12 k-points) on 32 vCPUs (AMD EPYC).", "Together these used 2.0 vCPU-hours."]}}